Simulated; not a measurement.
{"formula": "KLiBeF4", "space_group": "P6_3", "property": "Raman spectrum", "method": {"name": "harmonic modes at Γ, from force constants, Born charges and Raman tensors by perturbation theory in r²SCAN, with Placzek's formula for a powder's areas at 532 nm and 300 K, off resonance", "program": "The DFT code, with our own scripts for the modes, their symmetries and their areas", "known_error": "In our tests on 40 insulators, half of 110 measured Raman lines were met within 1.4%, and nine in ten within 7%; the line of largest area was the one that is measured strongest in 8 of 10 crystals (whose spectra we took from memory), and no efficiency was set against a measured one."}, "notes": ["Strongest means of largest area. Widths aren't calculated, and a narrow line may stand taller.", "Only a few kinds of bond are examined in naming a mode's motion, so it may also stretch others.", "Stability away from Γ wasn't calculated.", "The remaining notes are on the crystal's structure and ground state.", "The gap of a halide in r²SCAN is typically 25 to 35% too narrow, by our tests."], "caution": "Some of these results are doubtful; see the notes after them.", "structure": {"cell": {"a": 5.016, "c": 8.602}, "sites": [["K", "2a", 0, 0, 0], ["Li", "2b", "1/3", "2/3", 0.1949], ["Be", "2b", "1/3", "2/3", 0.8028], ["F", "2b", "1/3", "2/3", 0.9832], ["F", "6c", 0.0395, 0.6654, 0.7472]], "relaxed_in": "r²SCAN", "starting_structure": "a calculated one from the Materials Project"}, "values": {"lines_allowed_by_symmetry": 19, "strongest_line_cm-1": 63, "strongest_line_percent_of_area": 23, "strongest_line_efficiency_1e-9_per_cm_per_sr": 2.6, "total_efficiency_1e-9_per_cm_per_sr": 11, "lines": [{"frequency_cm-1": 56, "symmetry": "E2", "area_percent_of_strongest": 33, "kinetic_energy_and_motion": "F 90%"}, {"frequency_cm-1": 63, "symmetry": "E1", "area_percent_of_strongest": 100, "kinetic_energy_and_motion": "F 99%; turns BeF₄ groups"}, {"frequency_cm-1": 100, "symmetry": "E2", "area_percent_of_strongest": 31, "kinetic_energy_and_motion": "K 93%"}, {"frequency_cm-1": 123, "symmetry": "E1", "area_percent_of_strongest": "<1", "kinetic_energy_and_motion": "K 69%, F 27%"}, {"frequency_cm-1": 130, "symmetry": "E2", "area_percent_of_strongest": 47, "kinetic_energy_and_motion": "F 89%"}, {"frequency_cm-1": 132, "symmetry": "A", "area_percent_of_strongest": "<1", "kinetic_energy_and_motion": "K 70%, F 26%"}, {"frequency_cm-1": 219, "symmetry": "A", "area_percent_of_strongest": 48, "kinetic_energy_and_motion": "F 98%; turns BeF₄ groups"}, {"frequency_cm-1": 245, "symmetry": "E2", "area_percent_of_strongest": 8, "kinetic_energy_and_motion": "F 95%; bends BeF₄ groups"}, {"frequency_cm-1": 266, "symmetry": "E1", "area_percent_of_strongest": 18, "kinetic_energy_and_motion": "F 97%; bends BeF₄ groups"}, {"frequency_cm-1": 362, "symmetry": "A", "area_percent_of_strongest": 6, "kinetic_energy_and_motion": "F 74%, Li 21%; bends BeF₄ groups"}, {"frequency_cm-1": 375, "symmetry": "E1", "area_percent_of_strongest": 10, "kinetic_energy_and_motion": "F 78%, Li 15%; bends BeF₄ groups"}, {"frequency_cm-1": 375, "symmetry": "E2", "area_percent_of_strongest": 10, "kinetic_energy_and_motion": "F 79%; bends BeF₄ groups"}, {"frequency_cm-1": 499, "symmetry": "A", "area_percent_of_strongest": 13, "kinetic_energy_and_motion": "Li 67%, F 30%"}, {"frequency_cm-1": 522, "symmetry": "E1", "area_percent_of_strongest": 2, "kinetic_energy_and_motion": "Li 75%, F 24%"}, {"frequency_cm-1": 523, "symmetry": "E2", "area_percent_of_strongest": 3, "kinetic_energy_and_motion": "Li 75%, F 24%"}, {"frequency_cm-1": 589, "symmetry": "A", "area_percent_of_strongest": 91, "kinetic_energy_and_motion": "F 95%; stretches Be–F symmetrically"}, {"frequency_cm-1": 795, "symmetry": "A", "area_percent_of_strongest": "<1", "kinetic_energy_and_motion": "Be 82%, F 18%; stretches Be–F antisymmetrically"}, {"frequency_cm-1": 818, "symmetry": "E1", "area_percent_of_strongest": "<1", "kinetic_energy_and_motion": "Be 83%, F 17%; stretches Be–F antisymmetrically"}, {"frequency_cm-1": 820, "symmetry": "E2", "area_percent_of_strongest": 4, "kinetic_energy_and_motion": "Be 83%, F 17%; stretches Be–F antisymmetrically"}], "optical_modes_by_where_symmetry_allows_them": {"Raman": "7E2", "Raman and infrared": "6A + 6E1", "neither Raman nor infrared": "7B"}, "mean_electronic_permittivity": 1.79}, "ground_state": {"method": "r²SCAN", "program": "dft", "energy_above_hull_meV_per_atom": 0, "magnetic_order": "none"}, "notes_on_the_results": {"notes": ["The line at 589 cm⁻¹ is 91% as strong as the strongest, so a small error could make them change places.", "For the three strongest lines, the sites with at least 15% of the kinetic energy are: F2 (60%) and F1 (40%) in the E1 line at 63 cm⁻¹; F2 (59%) and F1 (37%) in the A line at 589 cm⁻¹; F2 (98%) in the A line at 219 cm⁻¹. An element's sites are numbered in the structure's order.", "Polar modes are given at their transverse frequencies, with only the Raman area that is scattered within about 15 cm⁻¹ of those. Their longitudinal and oblique waves scatter at other frequencies, up to 905 cm⁻¹, and are left out of the lines, the total and the shares."]}, "run_times": {"this_property": ["r²SCAN DFPT Γ-point phonons, permittivity and Born charges with their ground state (14 atoms, 75 k-points, further k-points of its own for the field's response): 21 s on 16 vCPUs (AMD EPYC).", "r²SCAN DFPT Raman tensors and χ⁽²⁾ with their ground state (14 atoms, 18 k-points, 48-point k-mesh for the density and further k-points of its own for the field's response): 20 s on 16 vCPUs (AMD EPYC).", "Together these used 11 vCPU-minutes."]}}